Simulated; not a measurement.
{"formula": "CdInPS", "space_group": "R3m", "property": "Pockels effect", "method": {"name": "r²SCAN perturbation theory for χ⁽²⁾, the Raman tensors and the Born charges, and r²SCAN+rVV10 finite displacements for the vibrations at Γ, in a clamped cell at 0 K and at low optical frequency", "program": "The DFT code, with our own scripts for combining those by Veithen, Gonze and Ghosez's formula", "known_error": "In our tests on three crystals whose gaps in r²SCAN are under 1.5 eV, CdSe's r was 0.9 times the measured one, GaAs's 1.4 times, and CuCl's had the wrong sign."}, "notes": ["r is in Voigt's notation, with x along a and z along c. Symmetry gives the entries that aren't listed, and all change sign in the inverted crystal.", "Each largest value is over all polarisations of the light and directions of the field. The field's sense, which isn't given, is the one that makes r positive, and its parts' signs follow that.", "A field E changes the refractive index n by −n³rE/2.", "The remaining notes are on the crystal's structure and ground state.", "The gap in r²SCAN+rVV10 is typically 20 to 30% too narrow, by our tests."], "structure": {"cell": {"a": 4.148, "c": 20.371}, "sites": [["Cd", "3a", 0, 0, 0], ["In", "3a", 0, 0, 0.4966], ["P", "3a", 0, 0, 0.1242], ["S", "3a", 0, 0, 0.6208]], "relaxed_in": "r²SCAN+rVV10", "starting_structure": "a calculated one, made by putting other elements into a structure from the Materials Project or the Crystallography Open Database and relaxing it with the learned potential PET-OMat"}, "values": {"largest_r_pm_per_V": 3.09, "largest_n3r_pm_per_V": 59.9, "largest_n3r_over_the_permittivity_along_the_field_pm_per_V": 5.55, "of_the_largest_r": {"light_polarised": "along c", "field": "along c", "electrons_part_pm_per_V": 3.3, "ions_part_pm_per_V": -0.21, "clamped_permittivity_along_the_field": 10.6, "vibrations_that_give_most": [{"frequency_cm-1": 149, "part_pm_per_V": -0.14, "kinetic_energy": "54% on Cd and 43% on In"}, {"frequency_cm-1": 267, "part_pm_per_V": -0.07, "kinetic_energy": "53% on S, 24% on P and 18% on In"}]}, "of_the_largest_n3r": {"light_polarised": "at θ = 70° from z and φ = −30° from x", "field": "at θ = 72° from z and φ = −30° from x", "refractive_index": 2.736, "r_pm_per_V": 2.93, "electrons_part_pm_per_V": 2.91, "ions_part_pm_per_V": 0.01, "vibrations_that_give_most": [{"frequency_cm-1": 319, "part_pm_per_V": -0.64, "kinetic_energy": "80% on P and 20% on In"}, {"frequency_cm-1": 224, "part_pm_per_V": 0.62, "kinetic_energy": "81% on S and 18% on Cd"}]}, "r_pm_per_V": {"r33": -3.09, "r22": 2.02, "r51": 1.56, "r13": 1.41}, "electrons_parts_pm_per_V": {"r33": -3.3, "r22": 2.18, "r51": 1.38, "r13": 1.3}, "ions_parts_pm_per_V": {"r33": 0.21, "r22": -0.16, "r51": 0.18, "r13": 0.11}, "refractive_indices_for_light_polarised": {"across c": 2.745, "along c": 2.667}}, "ground_state": {"method": "r²SCAN+rVV10", "program": "dft", "energy_above_hull_meV_per_atom": 12, "magnetic_order": "none"}, "notes_on_the_results": {"notes": ["The electrons' response keeps r²SCAN's own gap, which is about 1.2 eV on its k-mesh, though a mesh can miss the band edges. The cell is clamped, as above its acoustic resonances, so the part that a piezoelectric strain adds is left out.", "The ratio of n³r to the clamped permittivity along the field is largest for about the same light and field as r."]}, "run_times": {"this_property": ["r²SCAN DFPT Raman tensors and χ⁽²⁾ with their ground state (4 atoms, 6×6×6 k-mesh, 13×13×13 k-mesh for the density and further k-points of its own for the field's response): 3.5 min on 16 vCPUs (AMD EPYC).", "r²SCAN+rVV10 finite-difference Γ-point phonons with their ground state (4 atoms, 256 k-points): 16 s on 16 vCPUs (AMD EPYC).", "r²SCAN DFPT permittivity and Born charges with their ground state (4 atoms, 256 k-points, 864-point k-mesh for the density and further k-points of its own for the field's response): 66 s on 4 vCPUs (AMD EPYC).", "Together these used 65 vCPU-minutes."]}}